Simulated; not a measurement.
{"formula": "Ba3Co10O17", "space_group": "R-3m", "property": "band gap", "method": {"name": "HSE06, without phonons or spin–orbit coupling", "program": "dft", "known_error": "In our tests HSE06 and r²SCAN disagreed on which magnets are half-metals, as on Co₂MnSi and Co₂FeSi, and we have no test of one spin's gap against measurement."}, "notes": ["HSE06 exaggerates a metal's splitting of the spins, and can make a half-metal of one that really has no such gap, or no moments.", "The calculation keeps the crystal's symmetry, so it could miss a gap that needs orbitals or charges to order, or atoms to pair.", "The remaining notes are on the crystal's structure and ground state.", "r²SCAN+U can choose the wrong magnetic order, or give one to a crystal that really has none."], "caution": "Some of these results are doubtful; see the notes after them.", "structure": {"cell": {"a": 5.683, "c": 35.786}, "sites": [["Ba", "3a", 0, 0, 0], ["Ba", "6c", 0, 0, 0.3995], ["Co", "3b", 0, 0, 0.5], ["Co", "6c", 0, 0, 0.0878], ["Co", "6c", 0, 0, 0.2317], ["Co", "6c", 0, 0, 0.3045], ["Co", "9d", 0.5, 0, 0.5], ["O", "6c", 0, 0, 0.1404], ["O", "9e", 0.5, 0, 0], ["O", "18h", 0.153, 0.847, 0.1971], ["O", "18h", 0.1518, 0.8482, 0.7347]], "relaxed_in": "r²SCAN+U (U = 2.3 eV on Co)", "starting_structure": "a measured one from the Crystallography Open Database"}, "values": {"band_gap_eV": 0.0, "gap_of_one_spin_eV": 2.65, "sizes_of_the_largest_moments_within_atomic_spheres_μB": {"Co": 2.59, "O": 0.13}}, "ground_state": {"method": "r²SCAN+U", "program": "dft", "energy_above_hull_meV_per_atom": 43, "band_gap_eV": 0.0, "magnetic_order": "ferromagnetic", "kind_of_order_is_decided_in_this_method": false}, "notes_on_the_results": {"notes": ["It is a half-metal in HSE06: the minority spin has a gap of 2.65 eV, with the Fermi level about 0.3 eV above the gap's lower edge.", "HSE06's state is the lower of two that were found with the d or f orbitals filled differently, by 16 meV per atom.", "In r²SCAN+U it isn't a half-metal.", "The remaining notes are on the crystal's structure and ground state.", "The magnetic order is undecided, since a search that included doubled cells couldn't be completed, and an order in one may lie lower.", "The ground state's Fermi level lies about 1.5 eV below a gap of about 0.3 eV, with 3 holes between them for every 30 atoms.", "The crystal comes out as a metal with its U, which suits insulators: a U favours moments, and an order of charges or orbitals that would open a gap can be missed."]}, "run_times": {"this_property": ["HSE06 single point with band energies, 2 runs (30 atoms, 50 k-points, bands at 4 k-points, spin-polarised): 7.8 to 12 min each on 32 vCPUs (AMD EPYC).", "PBEsol+U single point, 6 runs (30 atoms, 16 k-points, spin-polarised): 16 to 57 s each on 4 vCPUs (AMD EPYC), summing to 4.2 min.", "PBEsol+U search for the lowest filling of the orbitals (30 atoms, 16 k-points, spin-polarised, light settings): 3.9 min on 16 vCPUs (AMD EPYC).", "Together these used 12 vCPU-hours."]}}